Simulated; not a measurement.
{"formula": "GaSe", "space_group": "P-6m2", "property": "core-level shift in X-ray photoemission", "of": {"line": "Se 3d", "reference": "2H-NbSe₂, in space group 194"}, "method": {"name": "r²SCAN without spin–orbit coupling, with a core electron taken out of one atom in a supercell of 72 atoms, and the valence electrons relaxed (ΔSCF). Our own script subtracts the reference crystal's result", "program": "VASP 6.6.1, with our DFT code and pydefect 0.10.1 for a charged supercell's images", "known_error": "In our tests on 31 lines of mostly covalent crystals with a gap and no oxygen or halogen, it missed the measured shifts by 0.3 eV on average, usually too high, and by about 0.9 in diamond, AlN and ZnS, while in ionic oxides most shifts were about 1 eV too high."}, "notes": ["The hole leaves the supercell charged. The screening part includes a correction of +0.22 eV for its periodic images, with the electrons' permittivity of 5.7 to 7.4 that our DFT code gives in r²SCAN.", "Counted from the valence band's top, as the known error's measurements of such crystals are too, a shift tells as much of that top as of the atom's charge. Counted from the Fermi level, as most spectra are, the line would lie higher by up to that top's real distance from the conduction band. The top is r²SCAN's, whose error differs between kinds of state, so a small shift between two crystals with unlike tops may be the functional's.", "The sites of Se are numbered as the structure lists them, and a value without a site is the mean over its atoms.", "A positive shift is a higher binding energy than the reference's. The initial-state part is from the level's depth in the ground state, and the screening part is positive where the hole is screened less well than in the reference. Satellites, vibrations and surfaces are left out.", "The level's depth is from the crystal's own cell, and the screening part from two runs of the supercell with the same settings, with the hole and without. There the hole's atom is a species of its own, and the others may have softer PAW files.", "The reference was calculated at its measured structure.", "The remaining notes are on the crystal's structure and ground state.", "The gap in r²SCAN+rVV10 is typically 20 to 30% too narrow, by our tests."], "structure": {"cell": {"a": 3.755, "c": 16.06}, "sites": [["Ga", "2g", 0, 0, 0.0757], ["Ga", "2h", "1/3", "2/3", 0.4243], ["Se", "2g", 0, 0, 0.3523], ["Se", "2i", "2/3", "1/3", 0.1478]], "relaxed_in": "r²SCAN+rVV10", "starting_structure": "a measured one from the Crystallography Open Database"}, "values": {"binding_energy_from_the_valence_band_top_eV": 54.28, "binding_energy_shift_eV": 1.18, "initial_state_part_eV": 0.52, "screening_part_eV": 0.66, "binding_energy_from_the_valence_band_top_by_site_eV": {"Se1": 54.28, "Se2": 54.29}, "binding_energy_shift_by_site_eV": {"Se1": 1.18, "Se2": 1.19}, "initial_state_part_by_site_eV": {"Se1": 0.51, "Se2": 0.53}, "screening_part_by_site_eV": {"Se1": 0.66, "Se2": 0.66}, "counted_from": "the valence band's top", "reference_counted_from": "the Fermi level"}, "ground_state": {"method": "r²SCAN+rVV10", "program": "our DFT code", "energy_above_hull_meV_per_atom": 0, "magnetic_order": "none"}, "run_times": {"this_property": ["Our DFT code, r²SCAN DFPT permittivity and Born charges with their ground state (8 atoms, 128 k-points, 432-point k-mesh for the density and further k-points of its own for the field's response): 28 s on 16 vCPUs (AMD EPYC).", "pydefect, image-charge correction: 2 s on 4 vCPUs (AMD EPYC).", "Its runs, timed or not, include those on its reference."]}}